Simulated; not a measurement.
{"formula": "HeAs2O3", "space_group": "Fd-3m", "property": "orbital make-up of the electronic states", "method": {"name": "r²SCAN+rVV10, with Löwdin's projections of the states", "program": "our DFT code", "known_error": "In our tests on 61 crystals, our DFT code and VASP agreed within 0.05 eV on a centre and 1 point on a share nine times in ten, but another choice of orbitals often changes a share by 10 to 60% of itself, and typically moves a centre by 0.1 eV, or by 0.3 for an early metal's d and 0.7 for a metal's p."}, "notes": ["Our DFT code projects the states on free atoms' orbitals, made orthogonal by Löwdin's method, and our own script averages over energy, so counts and shares are approximate.", "A shell's centre is the mean energy of the middle 80% of its filled states, over all its element's atoms, and its marks are the means around their 10% and 90% points. Its count includes its share of the bonds, so a formally empty shell has one too.", "What a shell has below the lowest energy that is counted, as in the 2s bands of N, O and F, is left out, so its count can be short.", "Energies are from the valence-band top, and states are counted down to −12 eV, or −17 for As 4s. A shell may have gaps between its marks, so its centre is a mean and needn't be a level. Weight in a distant band can pull a mark far out, and the centre too.", "The shares of the highest filled and the lowest empty state are means over any states that are degenerate with them. Those within 0.3 eV can differ, since a flatter band nearby can outweigh that state.", "The rest of the states lies in shells that aren't named, such as most elements' outer s, or in no orbital, as between the atoms.", "The remaining notes are on the crystal's structure and ground state.", "In a crystal of molecules, the gap in r²SCAN+rVV10 was typically 35 to 45% narrower than by G₀W₀ in our tests."], "values": {"filled_shells": {"As 4s": {"electrons_per_atom": 1.4, "centre_eV": -6.42, "lower_mark_eV": -10.2, "upper_mark_eV": -0.2}, "As 4p": {"electrons_per_atom": 1.7, "centre_eV": -3.03, "lower_mark_eV": -6.6, "upper_mark_eV": -0.1}, "O 2p": {"electrons_per_atom": 5.0, "centre_eV": -2.73, "lower_mark_eV": -7.4, "upper_mark_eV": -0.5}}, "shares_within_0.3_eV_of_the_valence_band_top_percent": {"O 2p": 50, "As 4p": 29, "As 4s": 19, "the rest": 3}, "shares_within_0.3_eV_of_the_conduction_band_bottom_percent": {"As 4p": 78, "O 2p": 1, "the rest": 21}, "shares_of_the_highest_filled_state_percent": {"O 2p": 49, "As 4p": 28, "As 4s": 20, "the rest": 3}, "shares_of_the_lowest_empty_state_percent": {"As 4p": 78, "O 2p": 1, "the rest": 21}}, "structure": {"origin_choice": 2, "cell": {"a": 11.184}, "sites": [["He", "16c", 0, 0, 0], ["As", "32e", 0.2728, 0.2728, 0.2728], ["O", "48f", 0.4519, 0.125, 0.125]], "relaxed_in": "r²SCAN+rVV10", "starting_structure": "a calculated one from the Materials Cloud three-dimensional crystals database, as copied in the data set Massive Atomic Diversity"}, "ground_state": {"method": "r²SCAN+rVV10", "program": "our DFT code", "energy_above_hull_meV_per_atom": 14, "magnetic_order": "none"}, "run_times": {"this_property": ["Our DFT code, r²SCAN+rVV10 single point with density of states (24 atoms, 4×4×4 k-mesh, 9×9×9 k-mesh for the density of states): 18 s on 16 vCPUs (AMD EPYC)."]}}